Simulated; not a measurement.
{"formula": "TiB2", "space_group": "P6/mmm", "property": "relaxed structure and ground state", "method": {"name": "revPBE+D3", "program": "dft", "in_general": "The crystal is relaxed with density functional theory in a plane-wave PAW code, using revPBE+D3, with spin. That is revPBE, a GGA functional, with the D3(BJ) correction for dispersion forces. DFT starts from a learned potential's guess (PET-MAD or PET-OMat) where that lies near the starting structure, and from the starting structure too where the guess goes far. A few collinear magnetic orders are tried wherever a moment survives, and the relaxation keeps the starting symmetry unless such an order lowers it. All this is at 0 K, for perfectly ordered crystals, without zero-point energy, spin–orbit coupling or a Hubbard U."}, "structure": {"cell": {"a": 2.989, "c": 3.157}, "sites": [["Ti", "1a", 0, 0, 0], ["B", "2d", "1/3", "2/3", 0.5]], "relaxed_in": "revPBE+D3", "starting_structure": "a measured one from the Crystallography Open Database", "before_relaxation": {"space_group": "P6/mmm", "cell": {"a": 3.029, "c": 3.228}, "sites": [["Ti", "1a", 0, 0, 0], ["B", "2d", "1/3", "2/3", 0.5]]}}, "values": {"volume_Å3_per_atom": 8.14, "density_g_per_cm3": 4.72, "formation_energy_eV_per_atom": -1.2, "band_gap_eV": 0.0, "magnetic_order": "none"}, "measured": ["Measured at an unlisted temperature: a = 3.029 Å and c = 3.228 Å (Möhr et al., Zeitschrift für anorganische und allgemeine Chemie, 1996; COD 2002799). The relaxed volume is 4.8% smaller."], "notes_on_the_results": {"notes": ["Relaxed TiB₂: space group P6/mmm, 3 atoms in the primitive cell, 8.14 Å³ per atom, 4.72 g/cm³", "Neighbours: Ti has 12 B at 2.34 Å and 8 Ti (6 at 2.99 and 2 at 3.16 Å). B has 3 B at 1.73 Å and 6 Ti at 2.34 Å.", "Formation energy: −1.200 eV per atom, from ω-Ti (space group P6/mmm; revPBE+D3 puts this form 19 meV per atom lower than hcp Ti) and α-rhombohedral B (space group R-3m).", "Magnetism: no moments. No lower state came from starting with parallel spins.", "Band gap (revPBE+D3): none, so it is a metal. Its electrons could fill whole bands, but these overlap the next by at least 0.88 eV. The density of states at the Fermi level, averaged over about 0.1 eV, is 0.13 per eV per atom."]}, "run_times": {"this_calculation": ["revPBE+D3 single point, 4 runs (3 atoms): from 1 s (448 k-points, spin-polarised) to 3 s (1,584 k-points, spin-polarised, light settings) on 4 vCPUs (AMD EPYC), summing to 6 s.", "revPBE+D3 relaxation, 2 runs (3 atoms): 5 s (12×12×12 k-mesh, 6 steps) and 17 s (10,164 k-points, 4 steps) on 4 vCPUs.", "revPBE+D3 single point with band energies, 4 runs (3 atoms, 13×13×13 k-mesh): from 1 s (bands at 30 k-points) to 4 s (bands at 1,948 k-points) on 4 vCPUs, summing to 8 s.", "s-dftd3, D3 dispersion energies at several volumes (3 atoms): 1 s on 4 vCPUs (Intel Xeon).", "Together these used 2.5 vCPU-minutes."]}}